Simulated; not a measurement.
{"formula": "BaAgSeF", "space_group": "P4/nmm", "property": "point defect", "of": {"defect": "interstitial H"}, "method": {"name": "r²SCAN supercell at one k-point, searched from several starting structures in PBEsol, relaxed in VASP, given its energies by single points in our DFT code, corrected for its size, and set against HSE06's band edges", "program": "VASP 6.6.1 for the supercells' structures, with our DFT code for their energies, our DFT code for the band edges and the permittivity, and pydefect 0.10.1 for the correction", "known_error": "Hydrogen's levels were 0.07 eV from measured ones on average in eight semiconductors; formation energies were 0.5 eV off for Schottky and Frenkel pairs, nearly all in halides, and a like calculation of neutral oxygen vacancies was 0.8 eV off. All those tests but the oxygen vacancies' had VASP's energies for the supercells, and not our DFT code's. The cells weren't relaxed again in our DFT code, which would usually change the energies only slightly. A capture's relaxation and emission peak are more sensitive to that."}, "notes": ["Charges from +1 to −1 were calculated, in a supercell of 48 atoms whose images lie 9.7 Å apart. There, at one mean-value k-point, away from Γ, VASP relaxed twelve defect structures with PBEsol, and then, with r²SCAN, the best at each charge that the defect held. A relaxation stops, often at its first step in the second functional, once it is predicted to gain under 4 meV more in the first or 8 meV in the second, and that gain is counted. One that runs out of steps may have up to 50 meV left. The size correction (after Kumagai and Oba) uses a static permittivity of 12.7 to 14.8 by axis.", "H₂ is taken as no richer than at 1000 K and 1 bar, and all else is at 0 K. Steam and hydrogen's other gaseous compounds are counted only as solids at 0 K, so in a crystal that hydrogen reduces easily the true formation energy is higher.", "Only its likeliest places were calculated, so a lower one may have been missed. Only the nearest neighbours are listed, so longer bonds may be left out.", "The remaining notes are on the crystal's structure and ground state.", "r²SCAN puts Cu's and Ag's filled d levels too high, so such a compound's gap is typically 0.6 to 1.1 eV too narrow, and can close."], "values": {"host_band_gap_eV": 2.27, "stable_charges": [1, -1], "transition_levels": [{"charges": "+1/-1", "above_valence_band_eV": 1.42, "below_conduction_band_eV": 0.84}], "formation_energy_with_fermi_level_at_valence_band_top_eV": {"+1": 0.81, "0": 2.35, "-1": 3.65}, "formation_energy_with_fermi_level_in_mid_gap_eV": 1.94, "growth_for_these_energies": {"favours_the_defect": "most", "chemical_potentials_from_elements_at_0_K_eV": {"H": -0.71}, "in_equilibrium_with": ["H₂ gas at 1000 K and 1 bar"]}, "capture_of_a_carrier": {"charge_before": -1, "captures": "hole", "zero_phonon_line_eV": 1.3, "relaxation_energy_eV": 0.52, "mean_phonon_energy_meV": 73, "huang_rhys_factor": null, "classical_barrier_to_nonradiative_capture_eV": null, "emission_peak_if_radiative_eV": 0.77, "emission_width_at_300_K_eV": 0.49}}, "structure": {"origin_choice": 2, "cell": {"a": 4.354, "c": 9.489}, "sites": [["Ag", "2a", 0.75, 0.25, 0], ["Ba", "2c", 0.25, 0.25, 0.3411], ["Se", "2c", 0.25, 0.25, 0.8185], ["F", "2b", 0.75, 0.25, 0.5]], "relaxed_in": "r²SCAN", "starting_structure": "a calculated one from the Materials Project"}, "ground_state": {"method": "r²SCAN", "program": "our DFT code", "energy_above_hull_meV_per_atom": 0, "magnetic_order": "none"}, "notes_on_the_results": {"notes": ["Aligned by the mean electrostatic potential, HSE06's valence-band top lies 0.39 eV below r²SCAN's, and its conduction-band bottom 0.17 eV above r²SCAN's, whose gap is 1.71 eV with the supercell's settings. Unless it is said below, a deep level stays put while those edges move, so its depth changes by that edge's shift.", "The formation energies and levels are from single points in our DFT code with r²SCAN, at the same k-point, on the structures that VASP relaxed: the perfect cell's and the defect's at charges of +1, 0 and −1, and also as the trapped electron distorts it. The elements' energies are our DFT code's too, as the chemical potentials are. The structures, the spins, the orbitals that decide which states count and the relaxation that follows a capture are VASP's. So are r²SCAN's own gap and band edges above.", "The level (+1/−1) takes more than one electron at once (negative U), and there the charge 0 lies 0.12 eV higher.", "At a charge of +1, it has 1 Se at 1.51 Å. At a charge of −1, it has 4 Ag at 2.06 to 2.27 Å and 1 Ba at 2.46 Å.", "At a charge of −1 the defect can capture a hole from the valence-band top, which frees 1.30 eV. The atoms then move, by 3.9 amu^½ Å in mass-weighted distance, and give 0.52 eV to phonons, so the emission peaks at 0.77 eV. Of that relaxation, 0.23 eV is the correction for the cell's size, mostly for the ions' polarisation beyond it. The motion and its forces are only those within the cell. By the forces that set off that motion, the phonons' mean energy is 73 meV. That makes the band 0.46 eV wide at half its height in the cold, and 0.49 eV at 300 K. The classical barrier to capture and the Huang–Rhys factor are too sensitive to the small forces that were left on the initial structure to be given. Any error in HSE06's gap passes into these energies. This capture is at the level (0/−1), 1.30 eV above the valence-band top and 0.97 eV below the conduction-band bottom. That isn't among the levels above, since the state at a charge of 0 misses being stable by 0.12 eV where it comes nearest. In that state, with one unpaired electron and 80% of the atoms' spin on two Se, one H and two Ag, it has 3 Ag at 1.82 to 2.43 Å and 1 Ba at 2.68 Å. Stiff modes rule the phonons' mean energy, and far softer ones the atoms' motion, so a Huang–Rhys factor made from that energy couldn't be trusted. In our tests in GaN, this method's emission peaks were 0.15 to 0.9 eV too low."]}, "run_times": {"this_property": ["Our DFT code, r²SCAN single point (8 atoms, 64 k-points): 11 s on 4 vCPUs (AMD EPYC).", "Our DFT code, HSE06 single point (8 atoms, 64 k-points): 13 s on 16 vCPUs (AMD EPYC).", "Our DFT code, r²SCAN single point with band energies (8 atoms, 147 k-points, bands at 4 k-points): 11 s on 4 vCPUs (AMD EPYC).", "Our DFT code, r²SCAN DFPT Γ-point phonons, permittivity and Born charges with their ground state (8 atoms, 72 k-points, further k-points of its own for the field's response): 31 s on 16 vCPUs (AMD EPYC).", "pydefect, finite-size charge corrections, 20 runs: 2 to 4 s each on 4 vCPUs, summing to 60 s.", "Our DFT code, r²SCAN single point, 5 runs (1 k-point): from 40 s (49 atoms, charged cell) to 90 s (49 atoms, spin-polarised) on 4 vCPUs (Intel Xeon), summing to 4.4 min.", "Our DFT code, r²SCAN single point with band energies (8 atoms, 147 k-points, bands at 16 k-points): 11 s on 4 vCPUs (Intel Xeon).", "Its runs, timed or not, include those on the perfect crystal, and any on an element, but not those behind its hull of competing phases."]}}